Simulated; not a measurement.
{"formula": "CaMg4Sn2", "space_group": "P4_2/mnm", "property": "surface energy and work function", "of": {"face": "(1 0 0)", "terminations": ["Ca, with Mg at 0.81 Å beneath it as cut", "Mg, with Mg at 0.55 Å and Sn at 1.01 Å beneath it as cut"]}, "method": {"name": "r²SCAN on a slab", "program": "dft", "known_error": "In our r²SCAN tests, work functions were 0.2 eV too low on average and up to 0.7 (37 faces of 16 crystals), and five elements' mean surface energies within 21% of measurement; compounds' are untested."}, "notes": ["The surface stress is rough: in our test on one face of a metal, it went from 0.8 to 1.9 N/m with the mesh and the thickness.", "The cut breaks 14.9 Ca–Mg (3.85 to 3.89 Å), 14.9 Mg–Mg (3.19 to 3.20 Å), 7.5 Ca–Sn (3.45 to 3.65 Å) and 5.0 Mg–Sn (2.91 Å) bonds per nm², for the two new faces together.", "The slab's two sides differ, so its energy and stress are their means, and any pair of numbers is in the order of the terminations.", "The slab is bare and stoichiometric. A learned potential (PET-OMat) chose its cut and starting positions, from which r²SCAN relaxed it, with its middle held. A reconstruction may have been missed, and no other thickness was tried.", "The values leave out spin–orbit coupling."], "structure": {"cell": {"a": 8.817, "c": 4.558}, "sites": [["Ca", "2a", 0, 0, 0], ["Mg", "8i", 0.1552, 0.5924, 0], ["Sn", "4f", 0.2924, 0.2924, 0]], "relaxed_in": "r²SCAN", "starting_structure": "a calculated one from the Alexandria database", "slab": {"atoms": 28, "thickness_A": 17.6, "surface_cell": {"a": 4.56, "b": 8.82, "gamma": 90.0}}}, "values": {"mean_surface_energy_J_per_m2": 0.81, "work_function_eV": [3.32, 3.61], "mean_tensile_surface_stress_averaged_over_directions_N_per_m": 0.0, "outer_atoms_move_out_from_slab_middle_A": [{"Ca": -0.45}, {"Mg": -0.33}]}, "ground_state": {"method": "r²SCAN", "program": "dft", "energy_above_hull_meV_per_atom": 54, "magnetic_order": "none"}, "notes_on_the_results": {"notes": ["Another cut of this face gives 0.81 J/m²."]}, "run_times": {"this_property": ["The learned potential PET-OMat, first guess at the structure, which DFT may not use (14 atoms): 12 s on 4 vCPUs (AMD EPYC).", "The learned potential PET-OMat, screening and relaxations of candidate slabs, 5 runs: from 60 s (at most 112 atoms, 1 face) to 5.1 min (at most 112 atoms, 11 faces) on 16 vCPUs, summing to 12 min.", "r²SCAN relaxation in a fixed cell, 5 runs (cell with vacuum): from 53 s (28 atoms, 24 k-points, 4 steps) to 2.8 min (56 atoms, 24 k-points, 7 steps) on 16 vCPUs (Intel Xeon), summing to 9.6 min.", "r²SCAN single point, 9 runs: from 13 s (14 atoms, 672 k-points) to 3.3 min (56 atoms, 48 k-points, cell with vacuum) on 16 vCPUs, summing to 12 min.", "r²SCAN single point (14 atoms, 660 k-points): 2.9 min on 4 vCPUs (Intel Xeon 6975P-C).", "Together these used 9.1 vCPU-hours.", "These runs were for 5 cuts of its faces together."]}}